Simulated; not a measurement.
{"title": "BH₃(g) + Cl* → BH₂* + HCl(g), at a surface Ge atom next to Ge on Cl-covered Si(001)-2×1", "sort": "exchange with a surface group", "process": "epitaxy on Si from the vapour, or its doping, pretreatment or contamination", "equation": "BH₃(g) + Cl* → BH₂* + HCl(g)", "surface": "Cl-covered Si(001)-2×1: rows of dimers, eight to a cell. Each dangling bond bears Cl. The site is the two atoms of one dimer (Ge and Ge), which each bear Cl. The step takes place at the first of those two atoms. In the equation, * marks a group on the surface.", "molecules": ["borane"], "series": [{"series": "exchange with a surface group, as the reaction changes (crystal: Si; face: (001)-2×1; cover of the other sites: Cl; at a surface Ge atom next to Ge)", "what_changes": "the reaction", "here": "BH₃(g) + Cl* → BH₂* + HCl(g)"}, {"series": "exchange with a surface group, as the site's atoms change (reaction: BH₃(g) + Cl* → BH₂* + HCl(g); crystal: Si; face: (001)-2×1; cover of the other sites: Cl)", "what_changes": "the site's atoms", "here": "at a surface Ge atom next to Ge"}], "method": {"slab": "The slab has 7 atomic layers, and was built at the bulk's r²SCAN+rVV10 lattice constants. Its lowest two layers are held, as is the underside's ending of H. The top's reconstruction and cover were chosen, and weren't tested against others. For this record DFT relaxed all but the 64 held atoms of the slab's 160 (Ge₂Si₁₁₀H₃₂Cl₁₆), in a periodic cell of 15.37 by 15.37 Å at 90° (2.36 nm²) that is 25 Å high.", "dft": "Plane-wave PAW DFT in our DFT code, with a cutoff of 510 eV (around which the plane waves fade out), the single k-point (0.25, 0.25), Gaussian smearing of 0.02 eV and a dipole correction. Each gas is one molecule in a box, at the same cutoff. Structures were converged on r²SCAN+rVV10's own forces, to 0.03 eV/Å unless a doubt says otherwise, by our optimiser, in which a learned potential only chooses the next point. Each energy is then a single point with a search for lower electronic states, magnetic ones included. The values in HSE06-D3(BJ), rev-vdW-DF2, RPBE and ωB97M-V are such single points on r²SCAN+rVV10's structures, and not those methods' own minima or saddles. RPBE has no dispersion term, so can put a state that dispersion binds, as it does a large adsorbed molecule, far too high. The values on a finer k-mesh are single points on the same structures. VASP 6.6.1 repeated r²SCAN+rVV10's single points, with its own PAW datasets and a cutoff of 600 eV.", "search": "Paths were searched with the potential PET-MAD (PET-MAD-S 1.6, learned from r²SCAN without spin), with D3(BJ) added. From 1 choice of reacting atoms it relaxed 240 poses with the bonds half made, tried to climb from 48 of them to saddles, and drove the bonds from 78 other starts, and found 0 paths. A path, or another reaction altogether, may exist.", "zero_point_terms": "They are harmonic, from the vibrations of 9 atoms at and around the reacting bonds, with all the others held. Each is for r²SCAN+rVV10's own states, and needn't suit a method whose value is between others."}, "known_errors": ["This sort of step hasn't been checked against measurements. Where 17 of our saddles' energies from the gas were set against experiments, mostly for small molecules on silicon and metals, r²SCAN+rVV10 was off by 0.38 eV on average (70% of their mean size), and too low in 16. On the same structures the error was 0.30 eV (55%) in rev-vdW-DF2, 0.28 eV (51%) in RPBE.", "In 94 random steps of this kind, a second search with two to four times the tries found a path more than 0.1 eV lower, or one with no barrier, in 6, where barriers averaged 1.0 eV. Six slower ones hadn't ended, and neither search can find a mechanism that wasn't among its routes.", "On our structures, mostly of non-metals, VASP's single points repeated 133 of r²SCAN+rVV10's barriers to 0.008 eV on average (1% of their mean size), and 159 reaction energies to 0.012 eV (1%). A finer k-mesh moved such values by under 0.01 eV on average (under 1%), and by 0.17 eV at most.", "Energies are electronic ones, extrapolated to no smearing, with no zero-point, thermal or entropy terms and no spin–orbit coupling. They hold for this slab and coverage, and the slab's size wasn't varied for this case."], "reacting_bonds": {"where_the_product's_search_began": "the two bonds swap partners", "bonds_to_form": ["B161–Ge11", "H162–Cl159"], "bonds_to_break": ["B161–H162", "Ge11–Cl159"]}, "outcome": "No path for this step was found, so the barrier is unknown. One search ended thus: “The search with the potential found no path.” The product is the lowest that a separate search with the potential found, relaxed by DFT.", "values": [{"quantity": "barrier", "definition": "No path was found.", "eV": null}, {"quantity": "reaction energy", "definition": "The energy of the products apart less that of the reactants apart. It's negative where the step releases energy.", "eV": {"r²SCAN+rVV10": 0.42, "HSE06-D3(BJ)": 0.39, "rev-vdW-DF2": 0.38, "RPBE": 0.35, "ωB97M-V": 0.43, "r²SCAN+rVV10 on a finer k-mesh": 0.42, "r²SCAN+rVV10 in VASP": 0.41}, "agreement": "The slab's 4 methods with dispersion agree on the sign, and span 0.05 eV, or 12% of r²SCAN+rVV10's value. RPBE, without dispersion, has the same sign as r²SCAN+rVV10.", "zero_point_term_to_add_eV": {"r²SCAN+rVV10": -0.02}}], "states": {"about": "All of these are r²SCAN+rVV10's, unless a key names another method. An atom's number is its place in the cell, and a bonded neighbour is any atom within about 1.3 times the sum of the covalent radii, which at a saddle can be a mere contact. Stiff vibrations are the harmonic ones above 1300 cm⁻¹, of the atoms around the reacting bonds alone. Bader's charges are left out where their basins were doubtful, and on a slab with covalent bonds between like atoms, where their signs can mislead. Löwdin's are on another scale, and are too positive by the electrons that their orbitals miss, as their mean shows. A slab's gap and edges are those of the whole thin slab at its k-points, surface states and underside included, so they aren't the material's own. Those points omit Γ, so they can overstate even the slab's gap, and serve only to compare states. Where a molecule has no bound empty level, its LUMO is a state of its box. The dipole is the whole cell's, and is positive where its positive end is on top.", "in_order": [{"state": "the surface before the step", "is": "a minimum", "lengths_Å": {"Ge11–Cl159": 2.16}, "bonded_neighbours_Å": {"Ge11": "Cl159 2.16, Si23 2.40, Si27 2.40, Ge12 2.50", "Cl159": "Ge11 2.16"}, "loewdin_charges_e": {"Ge11": 0.28, "Cl159": -0.21, "mean of all atoms": 0.04}, "gap_eV": {"r²SCAN+rVV10": 1.85, "HSE06-D3(BJ)": 2.32}, "band_edges_from_the_vacuum_eV": {"r²SCAN+rVV10": {"highest_filled": -6.45, "lowest_empty": -4.6}, "HSE06-D3(BJ)": {"highest_filled": -6.78, "lowest_empty": -4.47}}, "dipole_e_Å": -1.29}, {"state": "the arriving gas", "is": "a molecule of BH₃", "lengths_Å": {"B161–H162": 1.19}, "stiff_vibrations_per_cm": [2560, 2691, 2692], "bonded_neighbours_Å": {"B161": "H163 1.19, H164 1.19, H162 1.19", "H162": "B161 1.19"}, "loewdin_charges_e": {"B161": 0.02, "H162": 0.06, "mean of all atoms": 0.05}, "homo_lumo_gap_eV": {"r²SCAN+rVV10": 6.27, "HSE06-D3(BJ)": 7.17}}, {"state": "the surface after the step", "is": "a minimum", "lengths_Å": {"B161–Ge11": 2.04}, "stiff_vibrations_per_cm": [2623, 2738], "bonded_neighbours_Å": {"Ge11": "B161 2.04, Si27 2.40, Si23 2.40, Ge12 2.53", "B161": "H163 1.19, H164 1.19, Ge11 2.04"}, "loewdin_charges_e": {"Ge11": 0.07, "B161": -0.07, "mean of all atoms": 0.04}, "gap_eV": {"r²SCAN+rVV10": 1.85, "HSE06-D3(BJ)": 2.32}, "band_edges_from_the_vacuum_eV": {"r²SCAN+rVV10": {"highest_filled": -6.34, "lowest_empty": -4.49}, "HSE06-D3(BJ)": {"highest_filled": -6.67, "lowest_empty": -4.35}}, "dipole_e_Å": -1.14}, {"state": "the leaving gas", "is": "a molecule of HCl", "lengths_Å": {"H162–Cl159": 1.28}, "stiff_vibrations_per_cm": [2970], "bonded_neighbours_Å": {"Cl159": "H162 1.28", "H162": "Cl159 1.28"}, "loewdin_charges_e": {"Cl159": -0.19, "H162": 0.28, "mean of all atoms": 0.05}, "homo_lumo_gap_eV": {"r²SCAN+rVV10": 7.77, "HSE06-D3(BJ)": 8.29}}]}, "structures": {"about": "Positions in Å of the reacting groups and the atoms that hold them, with the vacuum along +z. The slab is periodic in its plane, so two bonded atoms may be printed a cell apart. The minima and saddles are r²SCAN+rVV10's.", "the surface before the step": "Ge11 8.36 7.69 15.00; Ge12 10.86 7.69 15.00; Si23 7.77 5.72 13.76; Si27 7.77 9.65 13.76; Cl159 7.61 7.69 17.03", "the surface after the step": "Ge11 8.26 7.69 15.11; Ge12 10.79 7.69 15.00; Si23 7.78 5.76 13.78; Si27 7.78 9.62 13.78; B161 7.81 7.69 17.10; H163 7.72 6.65 17.67; H164 7.70 8.73 17.66"}, "run_times": ["relaxations with the learned potential PET-MAD and D3(BJ) (160 atoms): 29 s on 8 vCPUs (AMD EPYC).", "search for the step's paths with the learned potential PET-MAD and D3(BJ), 2 runs (164 atoms): 9,579 to 27,541 s each on 16 vCPUs (AMD EPYC).", "search for the lowest product with the learned potential PET-MAD and D3(BJ) (164 atoms): 415 s on 16 vCPUs (AMD EPYC).", "r²SCAN+rVV10 relaxation in our DFT code, with the learned potential PET-MAD choosing the steps, 2 runs (160 to 162 atoms): 73 to 101 s each on 16 vCPUs (Intel Xeon).", "r²SCAN+rVV10 single point in our DFT code, with a search for lower electronic states, 2 runs (160 to 162 atoms): 153 to 398 s each on 16 vCPUs (Intel Xeon).", "r²SCAN+rVV10 relaxation of a molecule in our DFT code, with the learned potential PET-MAD choosing the steps, 2 runs (2 to 4 atoms): 13 to 18 s each on 8 vCPUs (AMD EPYC, Intel Xeon).", "r²SCAN+rVV10 single point of a molecule in our DFT code, with a search for lower electronic states, 4 runs (2 to 4 atoms): 14 to 32 s each on 8 vCPUs (AMD EPYC, Intel Xeon).", "rev-vdW-DF2 single point of a molecule in our DFT code, with a search for lower electronic states, 2 runs (2 to 4 atoms): 9 to 12 s each on 8 vCPUs (AMD EPYC, Intel Xeon).", "RPBE single point of a molecule in our DFT code, with a search for lower electronic states, 2 runs (2 to 4 atoms): 6 to 14 s each on 8 vCPUs (AMD EPYC, Intel Xeon).", "HSE06-D3(BJ) single point of a molecule in our DFT code, with a search for lower electronic states, 2 runs (2 to 4 atoms): 12 to 13 s each on 8 vCPUs (AMD EPYC, Intel Xeon).", "ωB97M-V single point of a molecule in our DFT code, with a search for lower electronic states, 2 runs (2 to 4 atoms): 25 to 32 s each on 8 vCPUs (AMD EPYC, Intel Xeon).", "rev-vdW-DF2 single point in our DFT code, with a search for lower electronic states, 2 runs (160 to 162 atoms): 88 to 233 s each on 16 vCPUs (AMD EPYC, Intel Xeon).", "RPBE single point in our DFT code, with a search for lower electronic states, 2 runs (160 to 162 atoms): 62 to 89 s each on 16 vCPUs (AMD EPYC, Intel Xeon).", "HSE06-D3(BJ) single point in our DFT code, with a search for lower electronic states, 2 runs (160 to 162 atoms): 1,056 to 1,914 s each on 16 vCPUs (AMD EPYC, Intel Xeon).", "a run of our DFT code that needed more memory, 2 runs (160 to 162 atoms): 1,036 to 1,278 s each on 16 vCPUs (AMD EPYC, Intel Xeon).", "ωB97M-V single point in our DFT code, with a search for lower electronic states, 2 runs (160 to 162 atoms): 2,307 to 3,361 s each on 32 vCPUs (AMD EPYC 9755).", "r²SCAN+rVV10 single point in our DFT code, with a search for lower electronic states, 2 runs (160 to 162 atoms): 674 to 789 s each on 32 vCPUs (AMD EPYC 9755).", "r²SCAN+rVV10 force constants by finite differences in our DFT code, 2 runs (160 to 162 atoms): 444 to 962 s each on 16 vCPUs (AMD EPYC, Intel Xeon).", "r²SCAN+rVV10 force constants by finite differences in our DFT code, 2 runs (2 to 4 atoms): 26 to 39 s each on 8 vCPUs (AMD EPYC, Intel Xeon)."]}